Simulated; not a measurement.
{"formula": "HfNi6Al6", "space_group": "Immm", "property": "electric field gradients and quadrupole couplings", "method": {"name": "r²SCAN", "program": "our DFT code", "known_error": "In our tests on 74 crystals, none a known magnet or with a U, 83 quadrupole couplings lay typically 10% from the measured ones, but small ones can be far off, and in four salts with nearly degenerate d orbitals Fe's Mössbauer splittings were mostly 1.6 to 3 times too large."}, "notes": ["The gradients are for atoms at rest. Vzz is the tensor's principal value of largest size. A coupling is the size of eQVzz/h, for the isotope's tabulated quadrupole moment Q (Stone, IAEA, INDC(NDS)-0833, 2021). A site's number counts its element's sites in the structure's order.", "Spin–orbit coupling is left out, which can move the gradients at and beside Hf. In our tests it moved some heavy elements' by next to nothing, and Bi's in Bi₂Se₃ by over half.", "The gradients are those of the magnetic state, whose order, uneven filling of the orbitals or slight distortion can give a site a gradient or an asymmetry that the structure's symmetry forbids. Where it makes a site's atoms differ, the largest is given. An NQR line leaves out the hyperfine field of that order, which would split it."], "caution": "Some of these results are doubtful; see the notes after them.", "structure": {"cell": {"a": 4.851, "b": 8.174, "c": 8.445}, "sites": [["Hf", "2a", 0, 0, 0], ["Ni", "4h", 0, 0.2671, 0.5], ["Ni", "8k", 0.25, 0.25, 0.25], ["Al", "4g", 0, 0.3374, 0], ["Al", "4i", 0, 0, 0.3447], ["Al", "4j", 0.5, 0, 0.1878]], "relaxed_in": "r²SCAN", "starting_structure": "a guess, made by putting other elements into another crystal's structure, and relaxing or resizing it with learned potentials"}, "values": {"sites": {"Hf": {"Vzz_1e21_V_per_m2": -8.76, "asymmetry": 0.08, "isotope": "177Hf", "quadrupole_coupling_size_MHz": 714, "highest_NQR_line_MHz": 153}, "Ni1": {"Vzz_1e21_V_per_m2": -2.8, "asymmetry": 0.03, "isotope": "61Ni", "quadrupole_coupling_size_MHz": 11.0, "highest_NQR_line_MHz": 5.48}, "Ni2": {"Vzz_1e21_V_per_m2": -2.42, "asymmetry": 0.36, "isotope": "61Ni", "quadrupole_coupling_size_MHz": 9.49, "highest_NQR_line_MHz": 4.85}, "Al1": {"Vzz_1e21_V_per_m2": -0.81, "asymmetry": 0.92, "Vzz_axis": "along b (along its bonds to Al and Hf)", "isotope": "27Al", "quadrupole_coupling_size_MHz": 2.86, "highest_NQR_line_MHz": 0.767}, "Al2": {"Vzz_1e21_V_per_m2": -2.57, "asymmetry": 1.0, "isotope": "27Al", "quadrupole_coupling_size_MHz": 9.11, "highest_NQR_line_MHz": 2.41}, "Al3": {"Vzz_1e21_V_per_m2": -2.8, "asymmetry": 0.87, "Vzz_axis": "along b", "isotope": "27Al", "quadrupole_coupling_size_MHz": 9.93, "highest_NQR_line_MHz": 2.68}}}, "ground_state": {"method": "r²SCAN", "program": "our DFT code", "energy_above_hull_meV_per_atom": 86, "magnetic_order": "ferromagnetic", "kind_of_order_is_decided_in_this_method": false}, "notes_on_the_results": {"notes": ["By Löwdin's projections, Al1's p orbital along the axis of Vzz holds 0.83 electrons, and the two across it 0.79 each on average; Al2's p orbital along the axis of Vzz holds 0.95 electrons, and the two across it 0.73 each on average; Al3's p orbital along the axis of Vzz holds 0.95 electrons, and the two across it 0.78 each on average. These counts move charge from anions to cations, so they compare only between sites with like neighbours, and to about 0.03 electron. In our tests such counts followed large changes of a gradient, but not always those of about 10%.", "The gradient at Ni1 and Ni2 is less sure than the known error says. In our repeats of gradients over 0.3 × 10²¹ V/m² that passed our other checks, our DFT code's and VASP's sizes differed by over a quarter at 17 of 48 sites of Ni and 12 of 44 of Ir, against 4% of all others.", "At Hf, Ni1 and Ni2, a coarser mesh of k-points may change the gradient by up to a quarter, or by 0.04 × 10²¹ V/m² where it is small.", "Where the asymmetry is near 1, Vzz's sign and axis say little.", "The remaining notes are on the crystal's structure and ground state.", "The magnetic order is undecided, since the lowest states are too close to rank with confidence. DFT often gives a metal weak moments that the real one lacks, so this one's may not be real."]}, "run_times": {"this_property": ["Our DFT code, r²SCAN single point with electric field gradients, 2 runs (13 atoms, spin-polarised): 39 s (540 k-points) and 80 s (1,215 k-points) on 16 vCPUs (Intel Xeon).", "Our DFT code, r²SCAN single point (13 atoms, 540 k-points, spin-polarised): 71 s on 16 vCPUs (Intel Xeon).", "Together these used 51 vCPU-minutes."]}}